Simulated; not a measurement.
{"formula": "CaZnO2", "space_group": "Pna2_1", "property": "band gap", "method": {"name": "HSE06, without phonons or spin–orbit coupling, but for the values that name the coupling", "program": "dft", "known_error": "In our tests on 31 oxides and halides of Zn, Cd, Ga, In, Ge, Sn or Sb, HSE06's gap was nearly always narrower than the measured one, by 0.55 eV on average."}, "caution": "The crystal's structure or ground state is in some doubt; see the notes after the results.", "values": {"band_gap_eV": 3.84, "gap_type": "direct", "valence_top_at": "Γ", "conduction_bottom_at": "Γ", "least_direct_gap_eV": 3.84, "band_gap_with_spin_orbit_eV": 3.84}, "structure": {"cell": {"a": 6.136, "b": 7.158, "c": 5.151}, "sites": [["Ca", "4a", 0.1047, 0.1218, 0], ["Zn", "4a", 0.0729, 0.6293, 0.019], ["O", "4a", 0.047, 0.6073, 0.4016], ["O", "4a", 0.1031, 0.1405, 0.4508]], "relaxed_in": "r²SCAN", "starting_structure": "a calculated one from the Alexandria database"}, "ground_state": {"method": "r²SCAN", "program": "dft", "energy_above_hull_meV_per_atom": 91, "band_gap_eV": 2.72, "magnetic_order": "none"}, "notes_on_the_results": {"notes": ["Spin–orbit coupling doesn't change the gap in r²SCAN on this structure, and so is taken not to change HSE06's.", "The remaining notes are on the crystal's structure and ground state.", "Another structure of this formula, one built by analogy with a form of SrZnO₂, in space group Pnma, lies 57 meV per atom below the crystal."]}, "run_times": {"this_property": ["HSE06 single point with band energies (16 atoms, 54 k-points, bands at 7 k-points): 40 s on 16 vCPUs (AMD EPYC).", "r²SCAN+SOC single point with band energies (16 atoms, 48 k-points, with a search for the band edges over many further k-points): 35 s on 16 vCPUs (AMD EPYC).", "Together these used 20 vCPU-minutes.", "Of these, the runs added for a study of the band edges with spin–orbit coupling (methods run: r²SCAN+SOC) used 9.3 vCPU-minutes.", "A calculation may also rest on runs that weren't added for it."]}}